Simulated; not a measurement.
{"formula": "MoSeS", "space_group": "P6_3mc", "property": "point defect", "of": {"defect": "interstitial Se"}, "method": {"name": "HSE06 supercell at one k-point, with the atoms held where r²SCAN+rVV10 left them after a search in PBEsol, and corrected for its size", "program": "VASP 6.6.1, with our DFT code for the band gap and the permittivities, and pydefect 0.10.1 for the correction", "known_error": "This sort of defect wasn't checked systematically, but donors' levels deeper than 0.1 eV were 0.3 eV from measured ones on average, and anion vacancies' 0.5 eV."}, "notes": ["Charges from +2 to −2 were calculated, in a supercell of 54 atoms whose images lie 9.7 Å apart. There, at one mean-value k-point, away from Γ, VASP relaxed 22 defect structures with PBEsol, and then, with r²SCAN+rVV10, the best at each charge that the defect held. A relaxation stops, often at its first step in the second functional, once it is predicted to gain under 4 meV more in the first or 8 meV in the second, and that gain is counted. One that runs out of steps may have up to 50 meV left. The size correction (after Kumagai and Oba) uses a static permittivity of 6.4 to 15.8 by axis.", "Only its likeliest places were calculated, so a lower one may have been missed. Only the nearest neighbours are listed, so longer bonds may be left out."], "caution": "Some of these results are doubtful; see the notes after them.", "structure": {"cell": {"a": 3.238, "c": 12.733}, "sites": [["Mo", "2b", "1/3", "2/3", 0], ["Se", "2b", "1/3", "2/3", 0.367], ["S", "2b", "1/3", "2/3", 0.6195]], "relaxed_in": "r²SCAN+rVV10", "starting_structure": "a calculated one from the Open Quantum Materials Database"}, "values": {"host_band_gap_eV": 1.36, "stable_charges": [0, -2], "transition_levels": [{"charges": "0/-2", "above_valence_band_eV": 1.33, "below_conduction_band_eV": 0.03}]}, "ground_state": {"method": "r²SCAN+rVV10", "program": "our DFT code", "energy_above_hull_meV_per_atom": 6, "magnetic_order": "none"}, "notes_on_the_results": {"notes": ["VASP then ran HSE06 on five of the defect's structures and on the perfect cell, with the atoms held. Those are the states that were stable in r²SCAN or might become so, and the hybrid hasn't tested any other charge. The valence-band top is the perfect cell's highest level, moved by r²SCAN's step from its k-point to the true top, and the gap of 1.4 eV is HSE06's by our DFT code.", "As the Fermi level rises through the gap, the defect's charge goes from 0 to −2. (0/−2) lies 1.33 eV above the valence-band top and 0.03 eV below the conduction-band bottom. It takes more than one electron at once (negative U), and there the charge −1 lies 0.20 eV higher. No positive state was found to be stable in the gap (though the crossing (+2/0) lies only 0.05 eV inside the valence band).", "Counting from the valence-band top, the study from r²SCAN+rVV10's energies, in the same gap, has (0/−2) at 1.18 eV.", "At a charge of −2, it has 3 Se at 2.62 Å and 3 S at 2.63 Å. At a charge of 0, it has 1 S at 2.16 Å and 1 Se at 2.36 Å.", "At a charge of 0 at least one starting structure didn't settle, or rearranged the whole cell, and is left out. That near the conduction-band bottom, and at so high a charge, (0/−2) may not lie in the gap at all, given the error of the correction for the cell's size.", "The remaining notes are on the crystal's structure and ground state.", "At its size, the gap in r²SCAN+rVV10 is typically 20 to 40% too narrow, by our tests, and can be under half the real one."]}, "run_times": {"this_property": ["Our DFT code, r²SCAN single point, 2 runs (6 atoms): 5 s (98 k-points) and 7 s (432 k-points) on 4 vCPUs (AMD EPYC).", "Our DFT code, r²SCAN single point with band energies, 4 runs (6 atoms): from 6 s (243 k-points, bands at 4 k-points) to 13 s (300 k-points, bands at 124 k-points) on 4 vCPUs (AMD EPYC), summing to 35 s.", "Our DFT code, HSE06 single point with band energies (6 atoms, 243 k-points, bands at 1 k-point): 30 s on 16 vCPUs (AMD EPYC).", "Our DFT code, HSE06 single point (6 atoms, 243 k-points): 23 s on 16 vCPUs (AMD EPYC).", "Our DFT code, r²SCAN DFPT Γ-point phonons, permittivity and Born charges with their ground state (6 atoms, 243 k-points, further k-points of its own for the field's response): 23 s on 16 vCPUs (AMD EPYC).", "pydefect, finite-size charge corrections, 22 runs: 2 to 3 s each on 4 vCPUs, summing to 54 s.", "Its runs, timed or not, include those on the perfect crystal, and the semilocal search for the defect's structures."]}}